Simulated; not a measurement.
{"property": "adsorption energy", "adsorbate": "CO", "adsorbate_name": "carbon monoxide", "adsorbate_formula": "CO", "surface": "TiN(111), with a full layer of O in the places of the next N, and H on one O in three", "series": ["Adsorption of light diatomic gases on TiN(111), with a full layer of O in the places of the next N, and H on one O in three, changing the molecule", "Adsorption of CO on the metals, nitrides and oxides that meet in selective deposition, changing the surface", "Adsorption of CO on TiN(111), changing how the surface is ended"], "definition": "The energy of the slab with one adsorbate, less those of the relaxed clean slab and the free adsorbate, so that a negative one means binding. It has no zero-point, thermal or spin–orbit term.", "method": "Plane-wave PAW DFT, with a dipole correction and Gaussian smearing of 0.2 eV, extrapolated to none. r²SCAN+rVV10 relaxed the slabs at a cutoff of 570 eV with a shifted 2×2 mesh, and their energies are single points with a shifted 3×3 mesh. rev-vdW-DF2 and vdW-DF2 each relaxed the lowest structure and its references again, with no search of its own (so a looser form may be lower in it) and with the slab scaled to its own lattice, at 510 eV (570 for vdW-DF2). The free adsorbate is in a box, at Γ with 0.01 eV of smearing. The DFT code's cutoffs are the middle of a smooth edge, and its single points have its search for lower electronic states. The slab's runs have no spin.", "slab": "The slab was cut from the bulk crystal, with 7 atomic layers, of which 4 are Ti. The lowest 3 are held at the bulk's places. A held layer of O covers its back. Its cell has 48 Ti, 36 N, 24 O and 4 H, and one adsorbate on one side, which is 1.08 per nm².", "search": "The learned potential PET-MAD with D3 and another learned potential proposed poses from 208 starts and 24 further moves. DFT took a few steps in 10 trials, and went on to relax 4. The search was for the whole molecule, and didn't look for its reactions, whose products may lie much lower. Starts were put in contact, so a barrier may lie between the gas and a structure here.", "known_errors": "This sort of face wasn't checked against measurements. On others r²SCAN+rVV10 mostly bound small adsorbates too strongly, with mean errors of 23% for atoms, radicals and CO on bare metals, 31% for other molecules there and 41% on bare conducting compounds. Against the RPA on its own structures, on Cu, Ru, Mo and TiN, r²SCAN+rVV10 bound molecules more strongly by 0.42 eV on average (44%, in 38 cases), and atoms and radicals by 0.45 eV (12%, in 17). rev-vdW-DF2 did so by 21% and 13%. In 70 random cases, two searches that were at least as thorough as this one differed by over 0.05 eV in five (by up to 1.2 eV, or about 50%), and in a sixth only one of them found a minimum with the molecule whole. So a lower structure is missed in a few per cent or more. In 25 cases, 1.3 to 2 times the area moved the energy by 0.02 eV on average (1%), and 0.19 at most. On ten metallic faces two more held layers moved CO's and O's energies by 0.06 eV on average (2%), and by 0.13 at most.", "notes": ["The full, ordered layer is an idealised ending."], "adsorption_energy_eV": {"r²SCAN+rVV10": -0.27, "rev-vdW-DF2": -0.24, "vdW-DF2": -0.24}, "agreement": "The 3 functionals agree on the sign. They span 0.03 eV, or 11% of r²SCAN+rVV10's value.", "in_r²SCAN+rVV10": {"geometry": {"about": "A bond here is a distance within 0.4 Å of the sum of two covalent radii, or 0.3 Å with H.", "binding": "No atom of it is within bonding distance of the surface, and it has no ordinary hydrogen bond.", "pair_that_comes_nearest_to_a_bond_ang": {"adsorbate C to surface Ti": 3.52}, "height_of_its_lowest_C_over_the_outermost_O_ang": 2.43, "its_most_changed_bonds_free_and_adsorbed_ang": {"C–O": [[1.126, 1.127]]}, "largest_move_in_the_slab_but_for_H_ang": {"Ti": 0.02}, "shortest_distance_to_its_periodic_images_ang": 9.29}, "parts_of_the_energy_eV": {"straining_the_slab": 0.01, "straining_the_adsorbate": 0.0, "joining_the_two_in_those_shapes": -0.28}, "rVV10's_term_within_the_whole_eV": -0.11, "bader_charges_e": {"net_on_the_adsorbate's_atoms": 0.0}, "dipole_of_the_free_adsorbate_debye": 0.18, "work_function_clean_and_covered_eV": [3.53, 3.57], "d_band_centre_of_the_clean_site_from_the_fermi_level_eV": {"Ti": 0.76}, "vibrations": {"about": "Harmonic and unscaled. The slab is fixed. Modes against the surface are rough, and those under 100 cm⁻¹ aren't listed.", "free_per_cm": [2196], "adsorbed_per_cm": [2185, 169, 135], "change_of_zero_point_energy_on_adsorption_eV": 0.03}, "structure": {"about": "In Å, from the slab's nearest atom, with z along the outward normal.", "cell_ang": [[10.347, 0.0, 0.0], [-5.174, 8.961, 0.0], [0.0, 0.0, 27.0]], "adsorbate": ["C 0.94 -1.61 1.41", "O 1.47 -2.54 1.77"], "nearest_atoms_of_the_slab": ["H 0.00 0.00 0.00", "H 2.52 -4.37 0.01", "O 2.52 -1.38 -1.06", "O -0.06 -2.87 -1.06", "O -0.06 0.11 -0.96", "O 2.53 -4.37 -0.95", "Ti 0.84 -1.44 -2.10", "Ti 3.43 -2.80 -2.08", "Ti 0.72 -4.36 -2.09", "O 2.53 1.61 -1.06"]}}, "as_the_other_functionals_relaxed_it": {"rev-vdW-DF2": {"lattice_longer_by_percent": 0.1, "distance_from_its_C_to_H_ang": 2.23}, "vdW-DF2": {"lattice_longer_by_percent": 2.5, "distance_from_its_C_to_Ti_ang": 3.68}}, "orbital_levels_from_the_vacuum_eV": {"about": "An empty level within 1.2 eV of the vacuum is left out.", "r²SCAN+rVV10": {"free_adsorbate": {"highest_filled": -9.43, "lowest_empty": -1.61}}}, "runs_below": "They are those on the slab with its adsorbate, and any that ran out of memory. The references' had like inputs, and are left out with their warnings. The first steps were stopped after six on purpose, which the DFT code can call a failure.", "run_times": ["relaxations with a learned potential, and not DFT (114 atoms): 29 s on one shared H100.", "search for poses with the learned potential PET-MAD-S 1.6.0 and D3 (114 atoms): 679 s on 16 vCPUs (AMD EPYC).", "r²SCAN+rVV10 first steps from several poses in the DFT code, 3 runs (114 atoms): 449 to 851 s each on 8 vCPUs (AMD EPYC).", "r²SCAN+rVV10 relaxation, 2 runs (114 atoms): 316 to 497 s each on 8 vCPUs (AMD EPYC).", "r²SCAN+rVV10 forces at displaced structures, for vibrations, in the DFT code (114 atoms): 759 s on 8 vCPUs (AMD EPYC).", "r²SCAN+rVV10 single point, 2 runs (114 atoms): 362 to 629 s each on 8 vCPUs (AMD EPYC).", "rev-vdW-DF2 relaxation (114 atoms): 290 s on 8 vCPUs (AMD EPYC).", "rev-vdW-DF2 single point (114 atoms): 135 s on 8 vCPUs (AMD EPYC).", "vdW-DF2 relaxation (114 atoms): 236 s on 8 vCPUs (AMD EPYC).", "vdW-DF2 single point (114 atoms): 174 s on 8 vCPUs (AMD EPYC)."]}